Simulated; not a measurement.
{"formula": "CsRbPbSe2", "space_group": "C2/m", "property": "electric field gradients and quadrupole couplings", "method": {"name": "r²SCAN+rVV10", "program": "dft", "known_error": "In our tests on 74 crystals, 83 quadrupole couplings of various elements lay typically 10% from the measured ones, and within 25% four times in five, though small ones can be far off."}, "notes": ["The gradients are for atoms at rest. Vzz is the tensor's principal value of largest size. A coupling is the size of eQVzz/h, for the isotope's tabulated quadrupole moment Q (Stone, IAEA, INDC(NDS)-0833, 2021). A site's number counts its element's sites in the structure's order.", "Spin–orbit coupling is left out, which can move the gradients at and beside Pb. In our tests it moved some heavy elements' by next to nothing, and Bi's in Bi₂Se₃ by over half.", "We haven't compared a gradient at Pb with measurement, so the known error doesn't cover it."], "caution": "Some of these results are doubtful; see the notes after them.", "structure": {"cell": {"a": 17.493, "b": 4.57, "c": 11.601, "beta": 101.32}, "sites": [["Cs", "4i", 0.1264, 0, 0.1198], ["Rb", "4i", 0.1623, 0, 0.5703], ["Pb", "4i", 0.4908, 0, 0.3362], ["Se", "4i", 0.0612, 0, 0.8077], ["Se", "4i", 0.3541, 0, 0.6505]], "relaxed_in": "r²SCAN+rVV10", "starting_structure": "a calculated one from the Alexandria database"}, "values": {"sites": {"Cs": {"Vzz_1e21_V_per_m2": -11.3, "asymmetry": 0.05, "isotope": "133Cs", "quadrupole_coupling_size_MHz": 0.939, "highest_NQR_line_MHz": 0.201}, "Rb": {"Vzz_1e21_V_per_m2": -4.05, "asymmetry": 0.05, "Vzz_axis": "at 87° to its shortest bond (to Se)", "isotope": "87Rb", "quadrupole_coupling_size_MHz": 13.1, "highest_NQR_line_MHz": 6.54}, "Pb": {"Vzz_1e21_V_per_m2": -29.4, "asymmetry": 0.12}, "Se1": {"Vzz_1e21_V_per_m2": -19.2, "asymmetry": 0.89}, "Se2": {"Vzz_1e21_V_per_m2": 22.8, "asymmetry": 0.29}}}, "ground_state": {"method": "r²SCAN+rVV10", "program": "dft", "energy_above_hull_meV_per_atom": 87, "magnetic_order": "none"}, "notes_on_the_results": {"notes": ["Where the asymmetry is near 1, Vzz's sign and axis say little.", "The remaining notes are on the crystal's structure and ground state.", "Spin–orbit coupling narrows the gap in r²SCAN+rVV10 little, if at all. In our tests on such compounds of Pb, Bi or Po, that gap was typically 20 to 30% narrower than HSE06's, which may itself be too wide."]}, "run_times": {"this_property": ["r²SCAN+rVV10 single point with electric field gradients (10 atoms, 108 k-points): 16 s on 16 vCPUs (Intel Xeon)."]}}